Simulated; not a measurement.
{"formula": "GaTaOBr4", "space_group": "C2", "property": "electric field gradients and quadrupole couplings", "method": {"name": "r²SCAN+rVV10", "program": "dft", "known_error": "In our tests on 74 crystals, 83 quadrupole couplings of various elements lay typically 10% from the measured ones, and within 25% four times in five, though small ones can be far off."}, "notes": ["The gradients are for atoms at rest. Vzz is the tensor's principal value of largest size. A coupling is the size of eQVzz/h, for the isotope's tabulated quadrupole moment Q (Stone, IAEA, INDC(NDS)-0833, 2021). A site's number counts its element's sites in the structure's order.", "Spin–orbit coupling is left out, which can move the gradients at and beside Ta. In our tests it moved some heavy elements' by next to nothing, and Bi's in Bi₂Se₃ by over half.", "The remaining notes are on the crystal's structure and ground state.", "The gap of a halide in r²SCAN+rVV10 is typically 25 to 35% too narrow, by our tests."], "caution": "Some of these results are doubtful; see the notes after them.", "structure": {"cell": {"a": 13.193, "b": 3.861, "c": 7.404, "beta": 106.71}, "sites": [["Ga", "2a", 0, 0, 0], ["Ta", "2b", 0, 0.5488, 0.5], ["O", "2b", 0, 0.0696, 0.5], ["Br", "4c", 0.1399, 0.577, 0.3251], ["Br", "4c", 0.1428, 0.5784, 0.8157]], "relaxed_in": "r²SCAN+rVV10", "starting_structure": "a calculated one from the Alexandria database"}, "values": {"sites": {"Ga": {"Vzz_1e21_V_per_m2": -0.64, "asymmetry": 0.63, "isotope": "69Ga", "quadrupole_coupling_size_MHz": 2.66, "highest_NQR_line_MHz": 1.42}, "Ta": {"Vzz_1e21_V_per_m2": -64.5, "asymmetry": 0.03, "isotope": "181Ta", "quadrupole_coupling_size_MHz": 4941, "highest_NQR_line_MHz": 1059}, "O": {"Vzz_1e21_V_per_m2": -1.2, "asymmetry": 0.07, "isotope": "17O", "quadrupole_coupling_size_MHz": 0.745, "highest_NQR_line_MHz": 0.223}, "Br1": {"Vzz_1e21_V_per_m2": 15.7, "asymmetry": 0.8, "Vzz_axis": "towards a neighbouring Ta", "isotope": "79Br", "quadrupole_coupling_size_MHz": 117, "highest_NQR_line_MHz": 64.7}, "Br2": {"Vzz_1e21_V_per_m2": 16.3, "asymmetry": 0.75, "Vzz_axis": "towards a neighbouring Ta", "isotope": "79Br", "quadrupole_coupling_size_MHz": 122, "highest_NQR_line_MHz": 66.5}}}, "ground_state": {"method": "r²SCAN+rVV10", "program": "dft", "energy_above_hull_meV_per_atom": 58, "magnetic_order": "none"}, "notes_on_the_results": {"notes": ["By Löwdin's projections, Br1's p orbital along the axis of Vzz holds 1.67 electrons, and the two across it 1.80 each on average; Br2's p orbital along the axis of Vzz holds 1.67 electrons, and the two across it 1.80 each on average. These counts move charge from anions to cations, so they compare only between sites with like neighbours, and to about 0.03 electron. In our tests an imbalance of under 0.2 electron followed the gradient poorly.", "Where the asymmetry is near 1, Vzz's sign and axis say little."]}, "run_times": {"this_property": ["r²SCAN+rVV10 single point with electric field gradients (7 atoms, 225 k-points): 43 s on 4 vCPUs (Intel Xeon).", "r²SCAN+rVV10 single point (7 atoms, 225 k-points): 55 s on 4 vCPUs (Intel Xeon).", "Together these used 6.5 vCPU-minutes."]}}